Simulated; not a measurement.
{"formula": "LaCuZnGe2", "space_group": "I-4m2", "property": "plasma frequency and Fermi velocity", "method": {"name": "r²SCAN", "program": "The DFT code and BoltzTraP2 26.3.1", "known_error": "In our tests on 28 metals, its plasma frequencies missed the measured ones by 13% in the median and were mostly too high, most of all in the magnets Fe and FeSn, at 1.7 and 2.6 times the measured."}, "notes": ["BoltzTraP2 interpolated the bands from 3562 irreducible k-points. The sums over the Fermi surface are at 300 K, without spin–orbit coupling. The plasma frequency is Drude's, unscreened. All electrons are taken to have one mean free path λ, which isn't calculated. Correlations that make electrons heavier are left out."], "structure": {"cell": {"a": 4.273, "c": 10.296}, "sites": [["La", "2a", 0, 0, 0], ["Cu", "2c", 0, 0.5, 0.25], ["Zn", "2d", 0, 0.5, 0.75], ["Ge", "4e", 0, 0, 0.3779]], "relaxed_in": "r²SCAN", "starting_structure": "a calculated one from the Alexandria database"}, "values": {"plasma_frequency_eV": 3.62, "rms_fermi_velocity_1e5_m_per_s": 5.65, "resistivity_times_mean_free_path_1e-16_ohm_m2": 22.9, "lowest_plasma_frequency_eV": 3.61, "highest_plasma_frequency_eV": 3.63, "resistivity_times_mean_free_path_along_best_axis_1e-16_ohm_m2": 21.2, "resistivity_times_mean_free_path_along_worst_axis_1e-16_ohm_m2": 23.9}, "ground_state": {"method": "r²SCAN", "program": "dft", "energy_above_hull_meV_per_atom": 13, "magnetic_order": "none"}, "notes_on_the_results": {"notes": ["The plasma frequency is 3.63 eV in the ab plane and 3.61 along c, with a root mean square of 3.62. On their own k-mesh, these sums have 0.30 states per eV and atom at the Fermi level.", "The resistivity times λ is 23.9 × 10⁻¹⁶ Ω m² in the ab plane and 21.2 along c, with a harmonic mean of 22.9."]}, "run_times": {"this_property": ["r²SCAN single point with band energies, 6 runs (5 atoms, 512 k-points): from 14 s (bands at 89 k-points) to 33 s (bands at 320 k-points) on 4 vCPUs (AMD EPYC), summing to 2.5 min.", "r²SCAN single point with band energies, 4 runs (5 atoms, 512 k-points): from 13 s (bands at 525 k-points) to 22 s (bands at 1,781 k-points) on 16 vCPUs (AMD EPYC), summing to 70 s.", "BoltzTraP2, band interpolation and Boltzmann transport, 4 runs (5 atoms): from 7 s (3 bands, 89 irreducible k-points) to 16 s (4 bands, 1,224 irreducible k-points) on 4 vCPUs (AMD EPYC), summing to 41 s.", "BoltzTraP2, band interpolation and Boltzmann transport (5 atoms, 4 bands, 3,562 irreducible k-points): 2.0 min on 32 vCPUs (AMD EPYC).", "Together these used 97 vCPU-minutes."]}}